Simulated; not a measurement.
{"formula": "Pd4PtSb2", "space_group": "P4/mmm", "property": "plasma frequency and Fermi velocity", "method": {"name": "r²SCAN", "program": "The DFT code and BoltzTraP2 26.3.1", "known_error": "In our tests on 28 metals, its plasma frequencies missed the measured ones by 13% in the median and were mostly too high, most of all in the magnets Fe and FeSn, at 1.7 and 2.6 times the measured."}, "notes": ["BoltzTraP2 interpolated the bands from 405 irreducible k-points. The sums over the Fermi surface are at 300 K, without spin–orbit coupling. The plasma frequency is Drude's, unscreened. All electrons are taken to have one mean free path λ, which isn't calculated. Correlations that make electrons heavier are left out."], "values": {"plasma_frequency_eV": 4.82, "rms_fermi_velocity_1e5_m_per_s": 5.4, "resistivity_times_mean_free_path_1e-16_ohm_m2": 12.9, "lowest_plasma_frequency_eV": 4.75, "highest_plasma_frequency_eV": 4.96, "resistivity_times_mean_free_path_along_best_axis_1e-16_ohm_m2": 12.9, "resistivity_times_mean_free_path_along_worst_axis_1e-16_ohm_m2": 13.0}, "structure": {"cell": {"a": 4.025, "c": 7.591}, "sites": [["Pd", "4i", 0, 0.5, 0.2703], ["Pt", "1a", 0, 0, 0], ["Sb", "1b", 0, 0, 0.5], ["Sb", "1c", 0.5, 0.5, 0]], "relaxed_in": "r²SCAN", "starting_structure": "a calculated one from the Alexandria database"}, "ground_state": {"method": "r²SCAN", "program": "dft", "energy_above_hull_meV_per_atom": 70, "magnetic_order": "none"}, "notes_on_the_results": {"notes": ["The plasma frequency is 4.75 eV in the ab plane and 4.96 along c, with a root mean square of 4.82. On their own k-mesh, these sums have 0.54 states per eV and atom at the Fermi level.", "The resistivity times λ is 13.0 × 10⁻¹⁶ Ω m² in the ab plane and 12.9 along c, with a harmonic mean of 12.9."]}, "run_times": {"this_property": ["r²SCAN single point with band energies, 2 runs (7 atoms, 384 k-points): 7 s (bands at 72 k-points) and 8 s (bands at 160 k-points) on 4 vCPUs (AMD EPYC).", "r²SCAN single point with band energies, 3 runs (7 atoms, 384 k-points): from 8 s (bands at 320 k-points) to 15 s (bands at 405 k-points) on 16 vCPUs, summing to 36 s.", "BoltzTraP2, band interpolation and Boltzmann transport, 3 runs (7 atoms, 4 bands): from 6 s (72 irreducible k-points) to 7 s (160 irreducible k-points) on 4 vCPUs (AMD EPYC), summing to 19 s.", "Together these used 12 vCPU-minutes."]}}